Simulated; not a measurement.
{"material": "Hf0.5Zr0.5O2 with La on 12.5% of the cation sites and compensating vacancies on 3.12% of the O sites, as a (001) film at 0% biaxial strain", "wanted": "its permittivity, stiffness and piezoelectric constants", "series": ["Hf0.5Zr0.5O2 with 2n La on cation sites and n anion vacancies, in a cell of 32 formula units, as a (001) film at 0% strain: the number n changes", "Hf0.5Zr0.5O2 with 4 X on cation sites and 2 anion vacancies, in a cell of 32 formula units, as a (001) film at 0% strain: the element X changes", "Fluorite oxides with 4 La on cation sites and 2 anion vacancies, in a cell of 32 formula units, as a (001) film at 0% strain: the host changes", "Hf0.5Zr0.5O2 with 4 La on cation sites and 2 anion vacancies, in a cell of 32 formula units, as a (001) film: the strain changes"], "method": "Plane-wave PAW DFT in our DFT code, at 0 K, in a neutral periodic cell of 32 formula units, Hf14Zr14La4O62, with a smooth cutoff centred at 570 eV (510 in HSE06). Structures were searched with the learned potential PET-MAD, and relaxed on the forces of r²SCAN+rVV10. The cations are in one fixed quasi-random arrangement. Vacancies and guest anions are on the lowest sites that a search of each stress-free phase found. The search for the tetragonal phase leans against forms in which Hf and Zr lose their eighth bond, so such a form can lie lower. The film is a bulk cell with no surfaces, whose plane is held at this strain from the same composition's stress-free polar phase (positive is tensile). It can stretch and shear out of that plane. The other phases are clamped to that plane, each in the lowest of the orientations that fit it best. One that wasn't found may last in an orientation that fits less well. Values in r²SCAN, PBEsol and LDA are each relaxed again in that functional, on its own lattice. Gaps are between the last filled and the first empty level on four k-points that include Γ, after a search for lower electronic states, and HSE06's are on the r²SCAN+rVV10 structures. Optical permittivities and Born charges are by perturbation theory, on k-points that our DFT code refines. The ions' harmonic response, the stiffness and the Berry phases are by finite differences on the k-point (¼, ¼, ¼).", "definitions": "Permittivities are relative and at fixed strain, stiffnesses are at fixed field, and piezoelectric constants are the proper ones. All are those of one domain, with no part from moving walls, hopping defects or a change of phase. Axes 1, 2 and 3 are x, y and z, which lie along or near each cell's a, b and c. In the polar phase a is the long axis, and c points along the polarisation as counted from the fluorite structure. The tetragonal phase has a cell like the fluorite's, and its fourfold axis is that of its largest shift, which is usually a. d33f is along the normal of the film, with the plane across it clamped. A mean is a third of the trace. Stiffnesses are the slopes of the stress in the strained state, and C13 is that of σ3. The effective polar frequency is that at which one vibration with all the Born charges' strength would give the ions' part of the permittivity. The shifts are means along axis 3, for a field or a strain along it, and linearity is tested only there. Coordinations are Hoppe's effective ones.", "known_errors": ["Mean errors of r²SCAN+rVV10 against measurements at room temperature, with marks that were set beforehand: monoclinic and polar fluorites' static permittivity, 17% on 4 values (mark 25%); bulk yttria-stabilised zirconia's static permittivity, 21% on 4 values (mark 20%) and 44% on 1 change with doping, which misses; doped tetragonal and cubic films' static permittivity, 41% on 6 values (mark 25%), which misses; yttria-stabilised zirconia's optical permittivity, 9% on 1 value (mark 10%).", "For HfO2 and its alloys alone, the sizes were off by these amounts: static permittivity −31 to +145% (8 values).", "For ZrO2 and its alloys alone, the sizes were off by these amounts: static permittivity −11 to +27% (6 values); optical permittivity +9% (1 value).", "Laboratories differ by up to about half on these permittivities. Stiffnesses, piezoelectric constants, strained films and uncompensated vacancies weren't checked against measurements.", "Against denser k-meshes, in one or two doped cells, the semilocal permittivities, stiffnesses and e33 moved by 0.2% at most, and the shears' e by under 2%, but the one k-point splits tetragonal HfO2's two equal principal values by up to 6%.", "In 16 polar cells VASP, along our DFT code's patterns of shifts, differed on average by 2.9% in the ions' part of ε33, 3.7% in e33 and 0.6% in C33.", "In 3 doped hafnias, the standard deviation between two or three quasi-random arrangements was 0 to 2% in the monoclinic phase's mean static permittivity, 1 to 5% in the polar one's, 18 to 39% in the tetragonal one's and 7 to 43% in e33.", "In 5 doped zirconias, the standard deviation between two or three quasi-random arrangements was 0 to 1% in the monoclinic phase's mean static permittivity, 1 to 10% in the polar one's, 2 to 7% in the tetragonal one's and 3 to 32% in e33."], "doubts": ["Some of these results are doubtful; see the notes after them."], "phases": {"polar orthorhombic (Pca2₁)": {"mean_static_permittivity": {"r²SCAN+rVV10": 26.8, "r²SCAN": 27.4, "PBEsol": 28.3, "LDA": 28.8}, "static_permittivity_normal_to_the_film": {"r²SCAN+rVV10": 30.9, "r²SCAN": 31.5, "PBEsol": 32.8, "LDA": 35.5}, "static_permittivity_11_22_33": {"r²SCAN+rVV10": [23.7, 25.8, 30.9], "r²SCAN": [24.2, 26.6, 31.5], "PBEsol": [24.2, 27.8, 32.8], "LDA": [23.2, 27.7, 35.5]}, "mean_optical_permittivity": {"r²SCAN+rVV10": 4.8, "r²SCAN": 4.77, "PBEsol": 5.22, "LDA": 5.23}, "e33_C_per_m2": {"r²SCAN+rVV10": -0.55, "r²SCAN": -0.49, "PBEsol": -0.57, "LDA": -0.62}, "e31_C_per_m2": {"r²SCAN+rVV10": -0.76, "r²SCAN": -1.04, "PBEsol": -0.57, "LDA": 0.6}, "e32_C_per_m2": {"r²SCAN+rVV10": -1.55, "r²SCAN": -1.48, "PBEsol": -1.44, "LDA": -1.48}, "e15_C_per_m2": {"r²SCAN+rVV10": 0.05, "r²SCAN": -0.07, "PBEsol": 0.07, "LDA": 0.25}, "e24_C_per_m2": {"r²SCAN+rVV10": 0.56, "r²SCAN": 0.55, "PBEsol": 0.63, "LDA": 0.86}, "d33f_pm_per_V": {"r²SCAN+rVV10": -1.6, "r²SCAN": -1.46, "PBEsol": -1.73, "LDA": -1.86}, "C11_C22_C33_GPa": {"r²SCAN+rVV10": [311, 350, 371], "r²SCAN": [294, 349, 367], "PBEsol": [299, 343, 360], "LDA": [316, 363, 385]}, "C23_C13_C12_GPa": {"r²SCAN+rVV10": [133, 120, 128], "r²SCAN": [130, 109, 120], "PBEsol": [129, 113, 125], "LDA": [141, 130, 142]}, "C44_C55_C66_GPa": {"r²SCAN+rVV10": [73, 61, 79], "r²SCAN": [71, 57, 76], "PBEsol": [68, 58, 74], "LDA": [68, 61, 79]}, "gap_eV": {"r²SCAN+rVV10": 4.19, "r²SCAN": 4.21, "PBEsol": 3.7, "LDA": 3.65, "HSE06": 5.3}, "lattice_constants_A": {"r²SCAN+rVV10": [5.287, 5.112, 5.161], "r²SCAN": [5.308, 5.125, 5.173], "PBEsol": [5.279, 5.106, 5.151], "LDA": [5.228, 5.067, 5.112]}, "what_explains_them_in_r²SCAN+rVV10": {"angles_deg": [89.0, 90.0, 90.0], "volume_per_cation_site_A3": 34.87, "density_g_per_cm3": 7.923, "by_element": {"La": {"coordination": 7.1, "bond_A": 2.428, "bader_charge_e": 2.15, "mean_born_charge_e": 4.26, "shift_against_O_pm_per_MV_per_cm": 1.37, "shift_against_O_pm_per_percent_of_strain": -1.09}, "Hf": {"coordination": 6.6, "bond_A": 2.131, "bader_charge_e": 2.72, "mean_born_charge_e": 5.24, "shift_against_O_pm_per_MV_per_cm": 1.09, "shift_against_O_pm_per_percent_of_strain": -0.44}, "Zr": {"coordination": 6.3, "bond_A": 2.132, "bader_charge_e": 2.67, "mean_born_charge_e": 5.24, "shift_against_O_pm_per_MV_per_cm": 1.18, "shift_against_O_pm_per_percent_of_strain": -0.49}, "O": {"coordination": 3.2, "bond_A": 2.145, "bader_charge_e": -1.36, "mean_born_charge_e": -2.64}}, "mean_stress_in_the_plane_GPa": -0.1, "anions'_mean_polar_shift_A": 0.216, "vacancies'_and_guest_anions'_sites": [{"what": "anion vacancy", "bonded_sites": ["Hf", "La", "Zr"], "nearest_dopant_A": 2.1, "nearest_vacancy_A": 6.0}, {"what": "anion vacancy", "bonded_sites": ["Hf", "Hf", "Hf", "Zr"], "nearest_dopant_A": 4.1, "nearest_vacancy_A": 6.0}], "effective_polar_frequency_per_cm": 269, "ions'_part_of_the_permittivity_33": {"linear": 26.1, "between fields of ±1 MV/cm": 26.2}, "with_the_ions_clamped": {"e33_C_per_m2": 0.47, "C33_GPa": 417}, "ions'_part_of_e33_C_per_m2": {"linear": -1.02, "between strains of ±0.5%": -1.02}}}, "tetragonal (P4₂/nmc)": {"orientation": "It has its fourfold axis in the film's plane.", "mean_static_permittivity": {"r²SCAN+rVV10": 29.3, "r²SCAN": 30.3, "PBEsol": 31.4, "LDA": 33.4}, "static_permittivity_normal_to_the_film": {"r²SCAN+rVV10": 30.1, "r²SCAN": 31.2, "PBEsol": 32.3, "LDA": 32.0}, "static_permittivity's_principal_values": {"r²SCAN+rVV10": [27.1, 30.2, 30.6], "r²SCAN": [27.8, 30.7, 32.3], "PBEsol": [28.8, 32.4, 32.9], "LDA": [29.9, 32.4, 37.8]}, "mean_optical_permittivity": {"r²SCAN+rVV10": 4.83, "r²SCAN": 4.8, "PBEsol": 5.26, "LDA": 5.28}, "gap_eV": {"r²SCAN+rVV10": 4.29, "r²SCAN": 4.31, "PBEsol": 3.81, "LDA": 3.81, "HSE06": 5.44}, "lattice_constants_A": {"r²SCAN+rVV10": [5.287, 5.112, 5.153], "r²SCAN": [5.308, 5.125, 5.167], "PBEsol": [5.279, 5.106, 5.14], "LDA": [5.228, 5.067, 5.093]}, "share_of_Hf_and_Zr_with_eight_bonds_of_those_that_vacancies_allow": {"r²SCAN+rVV10": 0.24, "r²SCAN": 0.24, "PBEsol": 0.24, "LDA": 0.38}, "what_explains_them_in_r²SCAN+rVV10": {"angles_deg": [91.4, 89.5, 90.0], "volume_per_cation_site_A3": 34.81, "density_g_per_cm3": 7.936, "by_element": {"La": {"coordination": 7.5, "bond_A": 2.442, "bader_charge_e": 2.14, "mean_born_charge_e": 4.21, "shift_against_O_pm_per_MV_per_cm": 0.95}, "Hf": {"coordination": 6.6, "bond_A": 2.136, "bader_charge_e": 2.73, "mean_born_charge_e": 5.23, "shift_against_O_pm_per_MV_per_cm": 1.07}, "Zr": {"coordination": 6.6, "bond_A": 2.157, "bader_charge_e": 2.69, "mean_born_charge_e": 5.34, "shift_against_O_pm_per_MV_per_cm": 1.03}, "O": {"coordination": 3.3, "bond_A": 2.163, "bader_charge_e": -1.36, "mean_born_charge_e": -2.66}}, "mean_stress_in_the_plane_GPa": 1.9, "anions'_mean_tetragonal_shift_along_a_b_c_A": [0.14, 0.13, 0.1], "vacancies'_and_guest_anions'_sites": [{"what": "anion vacancy", "bonded_sites": ["Zr", "Zr", "Zr", "Zr"], "nearest_dopant_A": 4.2, "nearest_vacancy_A": 6.4}, {"what": "anion vacancy", "bonded_sites": ["Hf", "Hf", "Zr", "Zr"], "nearest_dopant_A": 4.3, "nearest_vacancy_A": 6.4}], "effective_polar_frequency_per_cm": 255, "ions'_part_of_the_permittivity_33": {"linear": 25.2, "between fields of ±1 MV/cm": 25.3}}}, "monoclinic (P2₁/c)": {"orientation": "It has its long axis (when stress-free) along the film's normal and its twofold axis in the film's plane.", "mean_static_permittivity": {"r²SCAN+rVV10": 19.5, "r²SCAN": 20.1, "PBEsol": 20.3, "LDA": 19.2}, "static_permittivity_normal_to_the_film": {"r²SCAN+rVV10": 17.1, "r²SCAN": 17.6, "PBEsol": 17.7, "LDA": 16.8}, "static_permittivity's_principal_values": {"r²SCAN+rVV10": [16.9, 20.4, 21.2], "r²SCAN": [17.3, 21.1, 21.8], "PBEsol": [17.6, 21.3, 22.2], "LDA": [16.7, 19.9, 20.9]}, "mean_optical_permittivity": {"r²SCAN+rVV10": 4.67, "r²SCAN": 4.64, "PBEsol": 5.06, "LDA": 5.07}, "gap_eV": {"r²SCAN+rVV10": 4.09, "r²SCAN": 4.12, "PBEsol": 3.61, "LDA": 3.58, "HSE06": 5.18}, "lattice_constants_A": {"r²SCAN+rVV10": [5.287, 5.112, 5.34], "r²SCAN": [5.308, 5.125, 5.366], "PBEsol": [5.279, 5.106, 5.342], "LDA": [5.228, 5.067, 5.291]}, "what_explains_them_in_r²SCAN+rVV10": {"angles_deg": [97.8, 90.2, 90.0], "volume_per_cation_site_A3": 35.75, "density_g_per_cm3": 7.727, "by_element": {"La": {"coordination": 6.6, "bond_A": 2.394, "bader_charge_e": 2.15, "mean_born_charge_e": 4.29, "shift_against_O_pm_per_MV_per_cm": 0.72}, "Hf": {"coordination": 6.4, "bond_A": 2.12, "bader_charge_e": 2.71, "mean_born_charge_e": 5.14, "shift_against_O_pm_per_MV_per_cm": 0.5}, "Zr": {"coordination": 6.5, "bond_A": 2.137, "bader_charge_e": 2.67, "mean_born_charge_e": 5.19, "shift_against_O_pm_per_MV_per_cm": 0.52}, "O": {"coordination": 3.2, "bond_A": 2.141, "bader_charge_e": -1.35, "mean_born_charge_e": -2.61}}, "mean_stress_in_the_plane_GPa": -1.4, "vacancies'_and_guest_anions'_sites": [{"what": "anion vacancy", "bonded_sites": ["Hf", "La", "Zr"], "nearest_dopant_A": 2.1, "nearest_vacancy_A": 5.5}, {"what": "anion vacancy", "bonded_sites": ["Hf", "Hf", "Zr"], "nearest_dopant_A": 3.6, "nearest_vacancy_A": 5.5}], "effective_polar_frequency_per_cm": 323, "ions'_part_of_the_permittivity_33": {"linear": 12.6, "between fields of ±1 MV/cm": 12.6}}}}, "r²SCAN+rVV10_structure_of_the_polar_phase": {"cell_A": [[10.575, 0.0, 0.0], [0.0, 10.223, 0.0], [-0.003, 0.177, 10.32]], "fractional_positions": {"La": "0.9916 0.9986 0.9906; 0.7566 0.5045 0.7542; 0.5015 0.5149 0.4949; 0.4951 0.2320 0.2523", "Hf": "0.9930 0.9883 0.5060; 0.0208 0.7524 0.2545; 0.9848 0.4903 0.4962; 0.0142 0.2599 0.7467; 0.7410 0.7619 0.5042; 0.7374 0.2538 0.5014; 0.4896 0.7603 0.7431; 0.5219 0.7730 0.2454; 0.4884 0.4880 0.0128; 0.5156 0.2568 0.7505; 0.2436 0.0086 0.2283; 0.2402 0.7519 0.0015; 0.2383 0.7486 0.4997; 0.2357 0.2594 0.0014", "Zr": "0.0241 0.7500 0.7471; 0.9857 0.4874 0.9995; 0.0136 0.2564 0.2563; 0.7669 0.9886 0.7422; 0.7756 0.9902 0.2610; 0.7402 0.7646 0.0178; 0.7602 0.4825 0.2543; 0.7325 0.2557 0.0028; 0.4879 0.9868 0.9896; 0.4960 0.9950 0.5053; 0.2603 0.9977 0.7426; 0.2678 0.4844 0.7554; 0.2412 0.4911 0.2382; 0.2383 0.2662 0.5055", "O": "0.8519 0.8410 0.8684; 0.8893 0.8487 0.6251; 0.8799 0.8496 0.3813; 0.8785 0.8387 0.1357; 0.9504 0.5877 0.8240; 0.8335 0.5954 0.5500; 0.9260 0.5865 0.3102; 0.8110 0.5827 0.0413; 0.8775 0.3333 0.8823; 0.8919 0.3526 0.6193; 0.8665 0.3498 0.3765; 0.8847 0.3589 0.1310; 0.9304 0.0863 0.7887; 0.8213 0.0801 0.5615; 0.9475 0.0838 0.3301; 0.8206 0.1036 0.0977; 0.6066 0.8506 0.8787; 0.6314 0.8957 0.6263; 0.6269 0.8829 0.3802; 0.6371 0.9018 0.1294; 0.6151 0.6569 0.6355; 0.6621 0.6431 0.3441; 0.5785 0.6515 0.0954; 0.6060 0.3789 0.8844; 0.6392 0.3700 0.6297; 0.6316 0.3802 0.3731; 0.6331 0.3903 0.1241; 0.6805 0.1426 0.8244; 0.5672 0.1572 0.5724; 0.6819 0.1349 0.3423; 0.5735 0.1472 0.0562; 0.3567 0.8587 0.8670; 0.3835 0.8656 0.6084; 0.3862 0.8561 0.1180; 0.4578 0.5970 0.8487; 0.3375 0.6234 0.6234; 0.4007 0.7144 0.3818; 0.3322 0.6011 0.0956; 0.3672 0.3546 0.8768; 0.3812 0.3536 0.6311; 0.3496 0.3944 0.3724; 0.3681 0.3632 0.1182; 0.4316 0.0858 0.8151; 0.3241 0.1003 0.5744; 0.4135 0.0082 0.3263; 0.3359 0.0988 0.0732; 0.1221 0.8718 0.8646; 0.1387 0.8883 0.6194; 0.1333 0.8917 0.3732; 0.1404 0.8718 0.1268; 0.1920 0.6390 0.8451; 0.0833 0.6485 0.5780; 0.1706 0.6444 0.3404; 0.0779 0.6406 0.0897; 0.1182 0.3818 0.8774; 0.1362 0.3959 0.6276; 0.1055 0.3875 0.3745; 0.1267 0.3843 0.1221; 0.1724 0.1438 0.8425; 0.0778 0.1543 0.5773; 0.2057 0.1694 0.3315; 0.1056 0.1419 0.1140"}}, "notes_on_the_results": {"doubts": ["In LDA the polar cell lies 26% of the way from the pure phase to the antipolar phase, so its piezoelectric constants can be far from an undistorted one's.", "In every method the tetragonal cell has distorted with the cell's own period, and only 24 to 38% of the Hf and Zr that could have eight bonds keep them. That can halve its permittivity."]}, "run_times": ["one phase's search with PET-MAD, and its r²SCAN+rVV10 relaxations in our DFT code, 3 runs (94 atoms): 1,320 to 1,995 s each on 4 vCPUs (AMD EPYC).", "one phase's search with PET-MAD, and its r²SCAN+rVV10 relaxations in our DFT code, 3 runs (94 atoms): 2,513 to 4,685 s each on 8 vCPUs (AMD EPYC, Intel Xeon).", "one phase's r²SCAN+rVV10 relaxations in our DFT code as a clamped film, with starts and steps from PET-MAD, 3 runs (94 atoms): 164 to 671 s each on 8 vCPUs (AMD EPYC, Intel Xeon).", "r²SCAN+rVV10 relaxations and responses to fields and strains, for 3 phases, in our DFT code (94 atoms): 3,962 s on 16 vCPUs (AMD EPYC).", "the phases relaxed again in r²SCAN, in our DFT code, with steps from PET-MAD (94 atoms): 217 s on 8 vCPUs (AMD EPYC).", "r²SCAN relaxations and responses to fields and strains, for 3 phases, in our DFT code (94 atoms): 4,755 s on 16 vCPUs (Intel Xeon).", "the phases relaxed again in PBEsol, in our DFT code, with steps from PET-MAD (94 atoms): 527 s on 8 vCPUs (Intel Xeon).", "PBEsol relaxations and responses to fields and strains, for 3 phases, in our DFT code (94 atoms): 3,233 s on 16 vCPUs (Intel Xeon).", "the phases relaxed again in LDA, in our DFT code, with steps from PET-MAD (94 atoms): 227 s on 8 vCPUs (AMD EPYC).", "LDA relaxations and responses to fields and strains, for 3 phases, in our DFT code (94 atoms): 1,661 s on 16 vCPUs (Intel Xeon).", "HSE06 single points in our DFT code, with a search for lower electronic states (94 atoms): 30 s on one H100."]}